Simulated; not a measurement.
{"formula": "BaS", "space_group": "Fm-3m", "property": "the elastic constants, and the bulk, shear and Young's moduli", "method": {"name": "small strains, starting from the crystal as relaxed in vdW-DF3-opt2", "program": "VASP 6.6.1", "run_in": "vdW-DF3-opt2", "as_run": ["VASP strained the relaxed crystal, in vdW-DF3-opt2."], "in_general": "The cell is strained slightly along each independent direction, its atoms are relaxed, and the elastic constants are read from the stresses, in the ground state's own method and magnetic order. The moduli are Hill's means for a dense polycrystal at 0 K. They say how a perfect crystal gives at first, and nothing of when it yields or breaks. Our DFT code, VASP or ABINIT gives the forces and stresses, and our own scripts fit the constants to them. Outside our DFT code they also relax the atoms, and they correct VASP's stress for its cutoff."}, "notes": ["VASP strained the relaxed crystal, in vdW-DF3-opt2."], "structure": {"cell": {"a": 6.362}, "sites": [["Ba", "4a", 0, 0, 0], ["S", "4b", 0.5, 0.5, 0.5]], "relaxed_in": "vdW-DF3-opt2", "starting_structure": "a measured one from the Crystallography Open Database"}, "values": {"bulk_modulus_in_GPa": 46, "shear_modulus_in_GPa": 26, "Young's_modulus_in_GPa": 66}, "notes_on_the_results": {"notes": ["Elastic constants in GPa (atoms relaxed under strains of about 1%): C₁₁ = 106, C₁₂ = 16.3, C₄₄ = 17.9.", "A polycrystal, by Hill's mean: bulk modulus 46.2 GPa, shear modulus 26.1 GPa, Young's modulus 66.0 GPa, Poisson's ratio 0.26."]}, "run_times": {"this_calculation": ["The learned potential PET-OMat, finite-difference Hessian to precondition DFT's relaxation, 2 runs (2 atoms): 1 s each on 4 vCPUs (AMD EPYC).", "VASP, vdW-DF3-opt2 relaxation in a fixed cell for the elastic constants, 2 runs (2 atoms, 7×7×7 k-mesh, 1 step): 27 to 33 s each on 16 vCPUs (AMD EPYC).", "Together these used 16 vCPU-minutes."]}}